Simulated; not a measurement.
{"material": "amorphous SiO₂/largely crystalline HfO₂ with an oxide layer of 50% B and 50% Sc", "family": "dipole layers between amorphous silica and largely crystalline hafnia", "design": {"dopant": "B", "codopant": "Sc", "share": 50}, "added_cations_1e14_per_cm2": {"B": 3.63, "Sc": 3.63}, "method": "Learned potentials made this structure. NEP89 quenched the two films, and PET-MAD relaxed them, and then, with every mass set to 25 u, melted the middle of the stack at 5000 K, held it at 3200 K for 4.5 ps, cooled it to 1400 K in 9 ps and then to 100 K, and relaxed it. r²SCAN at 500 eV (PAW, Γ point, dipole correction) then relaxed it for up to 12 steps, towards 0.12 eV/Å. Atoms tagged 0 stayed where the potentials put them, and those tagged 2 moved as one body. The undoped stacks' and crystalline oxides' values were calculated beforehand in the DFT code, with the same PAW files. A threshold shift is the vacuum step of a blank, which is the same stack with a layer of HfO₂, less this stack's.", "check_against_measurements": "This method missed its check: for six elements, differences between mean shifts were 0.32 V off, where 0.25 was allowed and predicting no change gives 0.44. That supports a large change's direction, and not its size. The other quantities are unchecked. No measured shift was compared for B. Measured with Sc alone, in other stacks: −0.05 V for a whole film of its oxide, with fixed charge taken out (Adachi et al., ECS Transactions 11(4), 157, 2007).", "limits": "There is no silicon channel, gate metal or fixed charge, and the layer was put at the interface by hand. The potentials have no explicit long-range electrostatics. PET-MAD's energies favour large dipoles more than r²SCAN's do, so it probably exaggerates differences between layers. The slab's free faces can set its gap. The melt's height is fixed by an assumed volume for each oxide, which the added thickness mostly repeats.", "note": "This is one small glass. Its step scatters from glass to glass by 0.6 to 1.2 V, depending on the layer, so only the mean of many is a prediction. A state's shares are as the DFT code divides it among the atoms, and another division would give other shares.", "zero_of_the_shifts": "The blank only adds HfO₂ to HfO₂, which should shift nothing, yet its vacuum step lies 0.26 ± 0.05 V from that of the stack with no layer, for an unknown cause. So the zero of these shifts is unsure by about that much, and those from the blank were mostly more negative than the measured ones. This layer's mean shift is negative from the blank and positive from the stack with no layer, so the calculation doesn't show which way it moves a threshold.", "threshold_shift_of_all_cells_V": {"mean": -0.208, "standard_error": 0.075, "cells": 126, "mean_from_the_stack_with_no_layer": 0.061}, "r2SCAN": {"vacuum_step_hafnia_less_silica_eV": -1.321, "slab_gap_eV": 4.178, "highest_filled_state_shares": {"O": 0.93, "Si": 0.01, "Hf": 0.01, "Sc": 0.03, "B": 0.02}, "lowest_empty_state_shares": {"O": 0.23, "Si": 0.0, "Hf": 0.07, "Sc": 0.7, "B": 0.0}, "threshold_shift_V": -0.301, "largest_force_left_eV_per_angstrom": 0.329, "dopants": {"B": {"effective_coordination_number": 3.24, "oxygen_bond_angstrom": 1.389, "share_of_its_oxygens_on_Si": 0.25, "share_of_its_oxygens_on_Hf": 0.58}, "Sc": {"effective_coordination_number": 4.13, "oxygen_bond_angstrom": 2.027, "share_of_its_oxygens_on_Si": 0.17, "share_of_its_oxygens_on_Hf": 0.75}}, "Si_O_Si_bridges": 45, "oxygens_on_one_Si": 6, "O_O_bonds": 0}, "structure_from_the_learned_potentials": {"cell_angstrom": [10.5, 10.5, 29.0], "elements": "O Si O Si O O O Si Si Si Si O O O O O O O Si O O O O O O O O Si Si O O O Si Si Si Si O O O O O Si O Si Si O O Si O O O Si Si Si O O Si O O O O O O O O O O Si Si O O Si O O O O Hf O Hf O Hf O O O O O O O Hf O O O O Hf O Hf Hf Hf Hf Hf O O O O O O O O Hf Hf O O O O O O O O Hf Hf O O Hf O Hf O O Hf O Hf O Hf O O Hf O Hf O Hf Hf O Hf O O O Sc B B O O O Sc O O O Sc O B O Sc O B O O", "tags": "11100011011101111000110011011101001011001111000111100000000100000100000112211211111112122112122122112222121111211122211212222222211211212212112211111111111111111111", "positions_angstrom": [[7.981, 5.064, 12.224], [1.504, 1.186, 12.28], [6.507, 2.415, 10.024], [8.991, 2.382, 6.549], [5.299, 9.043, 7.448], [9.316, 6.219, 5.463], [1.958, 0.386, 13.602], [6.45, 0.519, 13.314], [4.609, 7.704, 8.031], [1.667, 4.106, 11.595], [5.337, 2.36, 11.146], [2.017, 0.507, 10.878], [9.418, 9.768, 7.811], [10.403, 1.333, 12.182], [7.018, 5.359, 9.874], [2.524, 5.15, 12.465], [4.098, 5.386, 9.805], [3.86, 3.095, 8.336], [1.38, 1.75, 6.908], [6.755, 5.609, 5.456], [2.025, 2.713, 12.357], [4.831, 7.816, 9.612], [10.026, 8.776, 5.462], [5.055, 3.831, 6.197], [7.91, 1.09, 12.829], [8.654, 0.943, 10.24], [8.08, 2.36, 7.903], [4.345, 6.734, 10.703], [9.473, 5.458, 11.628], [9.74, 6.959, 12.157], [10.437, 7.407, 7.661], [5.425, 1.141, 12.213], [5.292, 5.45, 6.129], [2.692, 6.386, 6.48], [2.864, 1.156, 9.642], [8.342, 5.941, 9.089], [5.535, 6.367, 11.764], [9.578, 5.519, 10.006], [0.071, 2.704, 6.822], [8.96, 0.892, 5.845], [1.947, 4.092, 9.983], [9.042, 0.596, 11.792], [0.096, 4.379, 11.986], [10.33, 8.375, 11.626], [9.948, 10.167, 6.312], [8.339, 5.241, 7.648], [8.464, 3.611, 5.63], [7.542, 1.507, 9.19], [9.268, 9.51, 12.056], [1.253, 8.542, 12.349], [5.632, 3.818, 11.822], [4.161, 2.634, 6.814], [5.199, 0.071, 7.963], [8.218, 5.172, 6.029], [0.951, 0.298, 6.31], [2.693, 2.35, 6.143], [10.4, 7.28, 6.03], [2.547, 5.174, 7.573], [3.906, 0.121, 8.942], [10.451, 8.522, 10.014], [8.208, 7.57, 8.93], [5.4, 6.366, 7.496], [3.919, 6.022, 5.446], [6.625, 0.3, 8.671], [1.715, 1.569, 8.472], [3.863, 2.17, 10.512], [4.995, 1.237, 6.837], [9.597, 8.398, 8.66], [3.162, 4.442, 8.901], [3.12, 7.67, 7.374], [1.366, 6.71, 5.628], [6.538, 5.11, 11.408], [2.727, 6.716, 15.005], [1.822, 9.749, 23.55], [1.823, 6.251, 23.554], [7.568, 4.84, 18.804], [3.837, 4.698, 19.479], [1.82, 2.748, 23.55], [6.781, 9.432, 18.313], [4.032, 3.892, 15.023], [3.86, 1.044, 19.378], [10.298, 6.193, 19.825], [2.826, 2.928, 19.847], [5.344, 6.234, 19.904], [4.822, 1.588, 17.716], [4.227, 4.501, 21.541], [7.449, 1.012, 18.082], [9.476, 4.507, 21.539], [2.973, 8.0, 23.126], [7.795, 7.593, 18.483], [2.956, 9.556, 18.815], [9.48, 7.999, 21.541], [0.748, 4.364, 15.15], [2.969, 0.999, 23.123], [6.748, 1.002, 21.737], [2.492, 4.891, 14.434], [0.387, 9.749, 22.021], [5.638, 6.251, 22.025], [3.996, 7.948, 19.441], [9.586, 8.068, 19.357], [9.473, 1.006, 21.538], [1.502, 4.501, 21.736], [9.513, 9.753, 23.489], [9.511, 2.753, 23.49], [6.865, 3.063, 16.445], [9.515, 6.251, 23.496], [7.24, 6.103, 16.008], [0.224, 9.853, 19.859], [1.213, 9.985, 17.753], [0.495, 2.84, 16.369], [6.752, 4.502, 21.735], [2.832, 6.362, 19.236], [8.293, 2.707, 19.719], [5.311, 7.956, 17.903], [4.223, 1.0, 21.54], [7.074, 6.25, 23.553], [4.264, 9.752, 23.498], [10.144, 0.939, 17.522], [6.63, 2.936, 18.532], [8.219, 1.001, 23.122], [5.339, 9.851, 19.8], [4.264, 6.248, 23.494], [8.223, 8.0, 23.124], [1.507, 8.0, 21.734], [2.969, 4.498, 23.124], [7.071, 2.753, 23.551], [6.754, 7.999, 21.736], [5.634, 2.752, 22.024], [7.073, 9.749, 23.551], [9.256, 0.945, 19.393], [8.241, 9.712, 19.656], [5.635, 9.75, 22.025], [5.097, 4.497, 17.918], [6.153, 1.231, 14.767], [0.384, 2.751, 22.021], [7.281, 9.568, 16.332], [8.221, 4.501, 23.124], [1.498, 1.0, 21.734], [9.527, 4.38, 19.325], [0.386, 6.252, 22.024], [5.327, 2.688, 19.975], [6.406, 6.178, 17.859], [4.229, 8.006, 21.543], [4.261, 2.75, 23.493], [2.986, 7.403, 11.247], [8.332, 4.291, 15.791], [3.639, 7.624, 14.546], [1.654, 2.65, 19.026], [1.516, 3.593, 17.974], [9.52, 4.125, 17.322], [2.015, 1.822, 15.504], [6.646, 8.18, 15.004], [3.385, 8.313, 13.379], [1.967, 1.286, 18.592], [0.324, 2.686, 19.825], [7.862, 1.128, 16.058], [1.793, 10.011, 15.839], [2.535, 8.072, 12.348], [6.532, 9.437, 13.5], [4.914, 2.471, 15.876], [4.82, 7.78, 15.173], [1.923, 0.551, 14.977], [0.112, 8.364, 17.734], [9.2, 2.433, 15.366]]}, "structure_after_r2SCAN": {"cell_angstrom": [10.5, 10.5, 29.0], "elements": "O Si O Si O O O Si Si Si Si O O O O O O O Si O O O O O O O O Si Si O O O Si Si Si Si O O O O O Si O Si Si O O Si O O O Si Si Si O O Si O O O O O O O O O O Si Si O O Si O O O O Hf O Hf O Hf O O O O O O O Hf O O O O Hf O Hf Hf Hf Hf Hf O O O O O O O O Hf Hf O O O O O O O O Hf Hf O O Hf O Hf O O Hf O Hf O Hf O O Hf O Hf O Hf Hf O Hf O O O Sc B B O O O Sc O O O Sc O B O Sc O B O O", "tags": "11100011011101111000110011011101001011001111000111100000000100000100000112211211111112122112122122112222121111211122211212222222211211212212112211111111111111111111", "positions_angstrom": [[7.996, 5.164, 12.248], [1.531, 1.276, 12.238], [6.532, 2.432, 10.022], [8.991, 2.382, 6.549], [5.299, 9.043, 7.448], [9.316, 6.219, 5.463], [1.92, 0.545, 13.612], [6.57, 0.721, 13.304], [4.609, 7.704, 8.031], [1.696, 4.175, 11.58], [5.359, 2.406, 11.139], [2.065, 0.534, 10.882], [9.418, 9.768, 7.811], [10.444, 1.448, 12.066], [7.022, 5.375, 9.881], [2.623, 5.224, 12.365], [4.092, 5.402, 9.8], [3.86, 3.095, 8.336], [1.38, 1.75, 6.908], [6.755, 5.609, 5.456], [2.076, 2.786, 12.301], [4.851, 7.819, 9.606], [10.026, 8.776, 5.462], [5.055, 3.831, 6.197], [7.982, 1.294, 12.717], [8.694, 0.949, 10.166], [8.08, 2.36, 7.903], [4.329, 6.752, 10.696], [9.498, 5.535, 11.641], [9.777, 7.038, 12.156], [10.437, 7.407, 7.661], [5.451, 1.226, 12.24], [5.292, 5.45, 6.129], [2.692, 6.386, 6.48], [2.886, 1.18, 9.634], [8.342, 5.941, 9.089], [5.522, 6.402, 11.761], [9.579, 5.543, 10.017], [0.071, 2.704, 6.822], [8.96, 0.892, 5.845], [1.933, 4.116, 9.96], [9.088, 0.687, 11.723], [0.142, 4.483, 12.014], [10.352, 8.459, 11.62], [9.948, 10.167, 6.312], [8.339, 5.241, 7.648], [8.464, 3.611, 5.63], [7.541, 1.51, 9.176], [9.31, 9.612, 12.043], [1.283, 8.67, 12.306], [5.67, 3.861, 11.822], [4.161, 2.634, 6.814], [5.199, 0.071, 7.963], [8.218, 5.172, 6.029], [0.951, 0.298, 6.31], [2.693, 2.35, 6.143], [10.4, 7.28, 6.03], [2.547, 5.174, 7.573], [3.906, 0.121, 8.942], [10.453, 8.546, 10.004], [8.208, 7.57, 8.93], [5.4, 6.366, 7.496], [3.919, 6.022, 5.446], [6.625, 0.3, 8.671], [1.715, 1.569, 8.472], [3.896, 2.197, 10.494], [4.995, 1.237, 6.837], [9.597, 8.398, 8.66], [3.162, 4.442, 8.901], [3.12, 7.67, 7.374], [1.366, 6.71, 5.628], [6.551, 5.167, 11.417], [2.986, 7.11, 14.745], [1.756, 10.286, 23.505], [1.757, 6.789, 23.509], [7.596, 5.384, 18.722], [3.837, 5.253, 19.455], [1.754, 3.286, 23.505], [6.724, 9.98, 18.332], [4.067, 4.132, 15.009], [3.757, 1.603, 19.312], [10.258, 6.704, 19.752], [2.736, 3.534, 19.645], [5.32, 6.798, 19.866], [4.729, 2.014, 17.648], [4.161, 5.039, 21.496], [7.357, 1.538, 18.116], [9.41, 5.044, 21.494], [2.907, 8.537, 23.081], [7.745, 8.13, 18.469], [2.854, 10.115, 18.83], [9.414, 8.536, 21.496], [0.913, 4.868, 15.07], [2.903, 1.537, 23.078], [6.682, 1.539, 21.692], [2.656, 5.269, 14.334], [0.321, 10.287, 21.976], [5.572, 6.788, 21.98], [3.945, 8.515, 19.386], [9.524, 8.575, 19.322], [9.407, 1.543, 21.493], [1.436, 5.039, 21.691], [9.447, 10.291, 23.444], [9.445, 3.291, 23.445], [6.791, 3.473, 16.403], [9.449, 6.788, 23.451], [7.041, 6.635, 15.96], [0.164, 10.396, 19.803], [1.12, 10.506, 17.741], [0.329, 3.396, 16.196], [6.686, 5.04, 21.69], [2.822, 6.896, 19.166], [8.332, 3.288, 19.574], [5.272, 8.51, 17.868], [4.157, 1.538, 21.495], [7.008, 6.788, 23.508], [4.198, 10.289, 23.453], [9.957, 1.425, 17.416], [6.609, 3.513, 18.49], [8.153, 1.539, 23.077], [5.254, 10.386, 19.78], [4.198, 6.786, 23.449], [8.157, 8.538, 23.079], [1.441, 8.538, 21.689], [2.903, 5.036, 23.079], [7.005, 3.29, 23.506], [6.688, 8.537, 21.691], [5.568, 3.29, 21.979], [7.007, 10.287, 23.506], [9.176, 1.461, 19.374], [8.18, 10.231, 19.67], [5.569, 10.287, 21.98], [5.099, 5.034, 17.913], [6.309, 1.511, 14.721], [0.318, 3.289, 21.976], [7.325, 10.073, 16.386], [8.155, 5.039, 23.079], [1.432, 1.538, 21.689], [9.645, 4.876, 19.105], [0.32, 6.789, 21.98], [5.268, 3.221, 19.907], [6.376, 6.714, 17.899], [4.163, 8.544, 21.498], [4.195, 3.288, 23.448], [2.987, 7.475, 11.221], [8.085, 4.808, 15.634], [3.715, 8.217, 14.389], [1.492, 3.178, 18.97], [1.039, 4.161, 18.015], [9.359, 4.792, 17.059], [1.654, 2.155, 15.358], [6.557, 8.654, 15.153], [3.506, 8.748, 13.132], [1.86, 1.87, 18.445], [0.282, 3.116, 19.858], [7.972, 1.568, 16.132], [1.829, 10.376, 15.89], [2.598, 8.302, 12.228], [6.717, 9.649, 13.492], [4.98, 2.678, 15.771], [4.68, 8.673, 15.197], [1.8, 0.853, 14.952], [0.018, 8.888, 17.688], [9.09, 3.009, 15.211]]}, "run_times": ["melt and quench of 2 cells with the learned potential PET-MAD, 64 runs (164 atoms): 2,344 to 6,112 s each on 4 vCPUs (AMD EPYC, Intel Xeon).", "r²SCAN relaxation, 128 runs (164 atoms): 100 to 1,274 s each on 16 vCPUs (AMD EPYC, Intel Xeon).", "HSE06 single point, 4 runs (164 atoms): 484 to 896 s each on 16 vCPUs (AMD EPYC, Intel Xeon)."]}